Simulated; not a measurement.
{"formula": "Sc3ZrFe8", "space_group": "R3m", "property": "electric field gradients and quadrupole couplings", "method": {"name": "r²SCAN", "program": "dft", "known_error": "In our tests on 74 crystals, none a known magnet or with a U, 83 quadrupole couplings lay typically 10% from the measured ones, but small ones can be far off, and in four salts with nearly degenerate d orbitals Fe's Mössbauer splittings were mostly 1.6 to 3 times too large."}, "notes": ["The gradients are for atoms at rest. Vzz is the tensor's principal value of largest size. A coupling is the size of eQVzz/h, for the isotope's tabulated quadrupole moment Q (Stone, IAEA, INDC(NDS)-0833, 2021). A site's number counts its element's sites in the structure's order.", "The gradients are those of the magnetic state, whose order, uneven filling of the orbitals or slight distortion can give a site a gradient or an asymmetry that the structure's symmetry forbids. Where it makes a site's atoms differ, the largest is given. An NQR line leaves out the hyperfine field of that order, which would split it.", "The remaining notes are on the crystal's structure and ground state.", "r²SCAN can give a metal moments that are too large, or that the real one lacks, and can choose the wrong order."], "caution": "Some of these results are doubtful; see the notes after them.", "values": {"sites": {"Sc1": {"Vzz_1e21_V_per_m2": 0.25, "asymmetry": 0.0, "Vzz_axis": "along c (towards a neighbouring Sc)", "isotope": "45Sc", "quadrupole_coupling_size_MHz": 1.34, "highest_NQR_line_MHz": 0.287}, "Sc2": {"Vzz_1e21_V_per_m2": 0.03}, "Sc3": {"Vzz_1e21_V_per_m2": -0.24, "asymmetry": 0.0, "Vzz_axis": "along c (towards a neighbouring Zr)", "isotope": "45Sc", "quadrupole_coupling_size_MHz": 1.26, "highest_NQR_line_MHz": 0.27}, "Zr": {"Vzz_1e21_V_per_m2": -0.16, "asymmetry": 0.0, "isotope": "91Zr", "quadrupole_coupling_size_MHz": 0.694, "highest_NQR_line_MHz": 0.208}, "Fe1": {"Vzz_1e21_V_per_m2": -5.89, "asymmetry": 0.0}, "Fe2": {"Vzz_1e21_V_per_m2": -5.6, "asymmetry": 0.0}, "Fe3": {"Vzz_1e21_V_per_m2": -5.79, "asymmetry": 0.0}, "Fe4": {"Vzz_1e21_V_per_m2": -5.67, "asymmetry": 0.01}}}, "structure": {"cell": {"a": 4.989, "c": 24.437}, "sites": [["Sc", "3a", 0, 0, 0], ["Sc", "3a", 0, 0, 0.1241], ["Sc", "3a", 0, 0, 0.4981], ["Zr", "3a", 0, 0, 0.6239], ["Fe", "3a", 0, 0, 0.3116], ["Fe", "3a", 0, 0, 0.8115], ["Fe", "9b", 0.1663, 0.8337, 0.8948], ["Fe", "9b", 0.1665, 0.8335, 0.3947]], "relaxed_in": "r²SCAN", "starting_structure": "a calculated one from the Alexandria database"}, "ground_state": {"method": "r²SCAN", "program": "dft", "energy_above_hull_meV_per_atom": 0, "magnetic_order": "ferrimagnetic"}, "notes_on_the_results": {"notes": ["At Zr, Fe1, Fe2, Fe3 and Fe4, a coarser mesh of k-points may change the gradient by up to a quarter, or by 0.04 × 10²¹ V/m² where it is small.", "At Sc2 the asymmetry comes out as 0.00, with Vzz along c (towards a neighbouring Sc), and 45Sc's coupling and highest NQR line as 0.171 and 0.037 MHz. Only Vzz is given as a value, and it shows only that the gradient is near zero, since in a metal so small a one may be mostly the k-mesh's noise."]}, "run_times": {"this_property": ["r²SCAN single point with electric field gradients, 2 runs (12 atoms, spin-polarised): 31 s (500 k-points) and 1.9 min (1,323 k-points) on 16 vCPUs (AMD EPYC)."]}}